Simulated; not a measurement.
{"material": "ScIn₃ on AlN(10-10)", "family": "contacts to nitride semiconductors", "design": {"semiconductor": "AlN", "face": "(10-10)", "contact": "ScIn3"}, "name": "ScIn₃ on AlN(10-10)", "semiconductor": "AlN", "semiconductor_face": "(10-10)", "contact": "ScIn3", "contact_structure": "relaxed from COD 1539387", "contact_space_group": "Pm-3m", "spin": "none, so any magnetic order is left out", "terminating_element": null, "segregated_element": null, "method": "Periodic cells of alternating semiconductor and contact, each with two interfaces and its own orientation of the contact, which takes the strain. The learned potential PET-MAD chose each cell's endings and arrangement. Our DFT code then relaxed all but the semiconductor's middle in r²SCAN (PAW, 480 eV). A barrier joins r²SCAN's Fermi level to the bulk's HSE06 band edges through the electrostatic potential in that middle, with spin–orbit coupling in the valence edge. It and the interface energy are means of the cell's two interfaces. The interface energy is against the bulk semiconductor and the strained contact, whose strain energy is the learned potential's, at the chemical potentials given, which are in the middle of any range that is left free, and against the pure element for any added atoms. That with no reservoir has each cell at the potentials that favour it least, of those that the two crystals allow. A relaxation has settled once its forces are under 0.12 eV/Å and the next step promises under 0.03 eV, or once they are under 0.35 eV/Å and two steps have gained under 0.03 eV.", "check_against_measurements": {"summary": "This method failed its comparison with measurements on such contacts. Against published electron barriers of 13 contacts on GaN and AlN, it was 1.16 eV off (root mean square), though studies of n-type and p-type layers differ by more than that among themselves. Within one study, the difference between two contacts was 1.00 eV off, which is worse than the 0.42 eV of predicting none. AlGaN₂, BN, most compounds and interface energies are unchecked. That comparison came before the search was made to favour stoichiometric faces, and a rerun of most of its cases was still worse than predicting none. The calculated gaps of GaN and AlN are 3.15 and 5.61 eV, against a measured 3.43 (Liu et al., MRS Proceedings) and 6.02 (Physical Review B 82, 075208, 2010). So these values are this method's, and aren't known to be a real contact's.", "properties": {}}, "notes": ["with one cell, the barrier is that of the arrangement found, and another search could give a different one", "every interface is clean and at 0 K; the search lets the outer 3 to 4 Å of each crystal mix, which for a reactive metal can take up most or all of the contact, as that may be only 11 Å thick", "the search is short and can miss the lowest arrangement, and the barriers have no image lowering or band bending", "the k-mesh is shifted to leave out the zone's centre, so states at a band's very edge aren't sampled; a negative barrier means that the Fermi level lies in the band, and its size is rough", "VASP supplied the band edges' small steps from the k-mesh to the true extrema, and the spin–orbit shift", "in choosing the cells, any more or less N than a stoichiometric face has was priced at whichever end of the semiconductor's range of chemical potentials favours it least"], "electron_barrier_eV": 2.1, "hole_barrier_eV": 3.5, "hse06_band_gap_eV": 5.61, "interface_energy_J_per_m2": 1.76, "interface_energy_with_no_reservoir_J_per_m2": 2.29, "values_are": "means over the cells", "cells_without_a_result": 0, "barrier_standard_error_eV": 0.36, "barrier_standard_error_is": "from the difference between a cell's two interfaces", "chemical_potentials_against_the_elements_eV": {"Al": -1.63, "N": -1.63, "Sc": -0.81, "In": -0.27}, "cells": [{"contact_face": "(100)", "contact_strains_percent": [4.5, -2.1], "area_angstrom2": 61.8, "formula": "Al72In27N72Sc14", "electron_barrier_eV": 2.1, "hole_barrier_eV": 3.5, "interface_energy_J_per_m2": 1.76, "rough_electron_barriers_at_the_semiconductors_upper_and_lower_faces_from_the_field_in_its_middle_eV": [1.74, 2.47], "k_mesh": [4, 4, 1], "largest_force_eV_per_angstrom": 0.038, "relaxation_settled": true, "thickest_mixed_layer_angstrom": 0.0, "contact_atoms": 41, "contact_atoms_over_3.6_angstrom_from_the_semiconductors": 30, "structure_from_the_learned_potential": {"lattice_angstrom": [[-6.212, 0.0, 0.0], [-3.106, -9.947, 0.0], [1.763, 1.956, 39.975]], "species": ["In", "In", "In", "In", "In", "In", "In", "In", "Sc", "Sc", "Sc", "Sc", "N", "N", "N", "N", "Al", "Al", "Al", "Al", "N", "Al", "Al", "N", "N", "Al", "N", "Al", "N", "N", "N", "Al", "Al", "Al", "Al", "N", "N", "N", "N", "N", "Al", "Al", "Al", "Al", "Al", "N", "Al", "N", "Al", "N", "Al", "N", "Al", "N", "Al", "N", "Al", "N", "Al", "N", "Al", "N", "Al", "N", "Al", "N", "Al", "N", "Al", "N", "Al", "N", "Al", "N", "Al", "N", "Al", "N", "Al", "N", "Al", "N", "Al", "N", "Al", "N", "Al", "N", "Al", "N", "Al", "N", "Al", "N", "Al", "N", "Al", "N", "Al", "N", "Al", "N", "Al", "N", "Al", "N", "Al", "N", "Al", "N", "Al", "N", "Al", "N", "Al", "N", "Al", "N", "Al", "N", "Al", "N", "Al", "N", "Al", "Al", "Al", "Al", "N", "N", "N", "N", "N", "N", "Al", "Al", "N", "Al", "Al", "N", "Al", "Al", "Al", "N", "N", "N", "Al", "N", "Al", "Al", "Al", "Al", "N", "N", "N", "N", "Sc", "Sc", "Sc", "Sc", "In", "In", "In", "In", "In", "In", "In", "Sc", "Sc", "Sc", "In", "In", "In", "In", "In", "In", "In", "In", "In", "Sc", "Sc", "Sc", "In", "In", "In"], "cartesian_positions_angstrom": [[-3.249, -8.808, -15.833], [-3.198, -2.318, -15.672], [-6.403, -2.327, -15.639], [-3.448, -5.803, -15.654], [-6.497, -8.762, -15.665], [-6.71, -5.638, -15.477], [-1.521, 0.054, -13.63], [-4.67, -4.091, -13.559], [-4.72, -1.073, -13.448], [-5.137, -6.972, -13.255], [-8.258, -7.666, -13.127], [-1.65, -2.79, -12.876], [-6.228, -6.917, -11.34], [-3.103, -6.929, -11.338], [-6.245, -1.926, -11.258], [-3.073, -1.909, -11.259], [-3.153, -5.019, -11.249], [-6.181, -5.0, -11.232], [-6.225, -0.036, -11.171], [-3.081, -0.016, -11.176], [-1.565, -4.361, -10.421], [-4.658, -2.51, -10.374], [-4.652, -7.487, -10.326], [-7.758, -9.349, -10.308], [-4.661, -4.414, -10.297], [-7.752, -7.458, -10.299], [-4.654, -9.362, -10.273], [-1.549, -2.436, -10.222], [-4.659, -1.906, -8.566], [-4.659, -6.872, -8.561], [-7.765, -6.846, -8.557], [-7.769, -4.957, -8.523], [-4.66, -4.975, -8.499], [-4.658, -0.016, -8.488], [-1.553, 0.012, -8.462], [-1.554, -1.887, -8.48], [-6.22, -4.378, -7.643], [-3.103, -4.379, -7.641], [-3.096, -9.346, -7.622], [-6.221, -9.345, -7.621], [-3.106, -7.45, -7.621], [-6.212, -7.449, -7.62], [-3.123, -2.482, -7.608], [-6.196, -2.482, -7.608], [-3.104, -4.96, -5.818], [-3.106, -6.857, -5.848], [-6.214, -4.96, -5.818], [-6.212, -6.857, -5.848], [-3.103, -9.934, -5.81], [-6.208, -1.886, -5.839], [-6.214, -9.934, -5.809], [-3.11, -1.886, -5.838], [-4.659, -7.446, -4.931], [-4.659, -9.345, -4.931], [-7.765, -7.446, -4.931], [-7.765, -9.345, -4.931], [-1.553, -2.472, -4.931], [-1.553, -4.371, -4.931], [-4.659, -2.472, -4.931], [-4.659, -4.371, -4.931], [-1.553, -4.959, -3.138], [-7.765, -6.858, -3.138], [-4.659, -4.959, -3.138], [-4.659, -6.858, -3.138], [-7.765, -9.932, -3.138], [-4.659, -1.885, -3.138], [-4.659, -9.932, -3.138], [-1.553, -1.885, -3.138], [-3.106, -7.446, -2.242], [-3.106, -9.345, -2.242], [-6.212, -7.446, -2.242], [-6.212, -9.345, -2.242], [-6.212, -2.472, -2.242], [-6.212, -4.371, -2.242], [-3.106, -2.472, -2.242], [-3.106, -4.371, -2.242], [-6.212, -4.959, -0.448], [-6.212, -6.858, -0.448], [-3.106, -4.959, -0.448], [-3.106, -6.858, -0.448], [-6.212, -9.932, -0.448], [-3.106, -1.885, -0.448], [-3.106, -9.932, -0.448], [-6.212, -1.885, -0.448], [-7.765, -7.446, 0.448], [-7.765, -9.345, 0.448], [-4.659, -7.446, 0.448], [-4.659, -9.345, 0.448], [-4.659, -2.472, 0.448], [-4.659, -4.371, 0.448], [-1.553, -2.472, 0.448], [-1.553, -4.371, 0.448], [-4.659, -4.959, 2.242], [-4.659, -6.858, 2.242], [-1.553, -4.959, 2.242], [-7.765, -6.858, 2.242], [-4.659, -9.932, 2.242], [-1.553, -1.885, 2.242], [-7.765, -9.932, 2.242], [-4.659, -1.885, 2.242], [-6.212, -7.446, 3.138], [-6.212, -9.345, 3.138], [-3.106, -7.446, 3.138], [-3.106, -9.345, 3.138], [-3.106, -2.472, 3.138], [-3.106, -4.371, 3.138], [-6.212, -2.472, 3.138], [-6.212, -4.371, 3.138], [-3.106, -4.959, 4.931], [-3.106, -6.858, 4.931], [-6.212, -4.959, 4.931], [-6.212, -6.858, 4.931], [-3.106, -9.932, 4.931], [-6.212, -1.885, 4.931], [-6.212, -9.932, 4.931], [-3.106, -1.885, 4.931], [-4.66, -7.45, 5.811], [-4.662, -9.347, 5.85], [-7.763, -7.45, 5.811], [-7.762, -9.347, 5.85], [-1.55, -2.471, 5.815], [-1.553, -4.369, 5.837], [-4.662, -2.471, 5.816], [-4.66, -4.368, 5.836], [-7.762, -4.965, 7.595], [-4.66, -4.965, 7.595], [-4.644, 0.004, 7.62], [-1.566, 0.004, 7.62], [-7.757, -6.864, 7.633], [-4.664, -6.864, 7.633], [-4.664, -1.887, 7.643], [-1.546, -1.887, 7.642], [-6.212, -4.346, 8.512], [-3.106, -4.39, 8.514], [-3.105, -7.456, 8.485], [-3.104, -2.49, 8.491], [-3.105, -9.352, 8.522], [-6.21, -7.481, 8.499], [-6.211, -2.456, 8.528], [-6.211, -9.372, 8.591], [-6.21, -4.981, 10.226], [-3.104, -5.014, 10.252], [-3.103, -9.88, 10.274], [-3.104, -1.955, 10.295], [-6.208, -6.866, 10.311], [-3.104, -6.9, 10.332], [-3.103, -0.056, 10.383], [-6.21, -1.876, 10.45], [-7.764, -7.458, 11.226], [-4.654, -7.459, 11.228], [-4.614, -2.596, 11.254], [-1.594, -2.596, 11.254], [-4.665, -4.508, 11.28], [-1.546, -4.509, 11.28], [-4.64, -9.362, 11.35], [-7.78, -9.361, 11.351], [-6.21, -0.477, 12.859], [-6.213, -5.378, 12.918], [-3.104, -4.974, 13.079], [-6.213, -8.887, 13.199], [-3.104, -1.94, 13.542], [-4.639, -6.942, 15.144], [-7.793, -6.942, 15.155], [-1.471, -3.764, 15.334], [-4.75, -3.768, 15.333], [-4.712, -0.197, 15.473], [-1.495, -0.196, 15.47], [-6.209, -2.024, 17.634], [-6.206, -8.586, 17.617], [-3.11, -5.374, 17.641], [-3.104, -2.016, 17.456], [-3.104, -8.576, 17.668], [-6.216, -5.396, 17.595], [-1.57, -3.638, 19.787], [-4.648, -0.358, 19.854], [-4.671, -7.019, 19.855], [-1.57, -0.393, 19.855], [-7.753, -7.01, 19.856], [-4.65, -3.615, 19.781], [-6.199, -2.032, 22.089], [-6.172, -8.686, 22.078], [-3.15, -5.307, 21.915], [-3.109, -2.08, 22.176], [-3.082, -8.621, 22.103], [-6.214, -5.254, 21.958]]}, "structure_relaxed_in_r2scan": {"lattice_angstrom": [[-6.212, 0.0, 0.0], [-3.106, -9.947, 0.0], [2.447, 1.976, 40.053]], "species": ["In", "In", "In", "In", "In", "In", "In", "In", "Sc", "Sc", "Sc", "Sc", "N", "N", "N", "N", "Al", "Al", "Al", "Al", "N", "Al", "Al", "N", "N", "Al", "N", "Al", "N", "N", "N", "Al", "Al", "Al", "Al", "N", "N", "N", "N", "N", "Al", "Al", "Al", "Al", "Al", "N", "Al", "N", "Al", "N", "Al", "N", "Al", "N", "Al", "N", "Al", "N", "Al", "N", "Al", "N", "Al", "N", "Al", "N", "Al", "N", "Al", "N", "Al", "N", "Al", "N", "Al", "N", "Al", "N", "Al", "N", "Al", "N", "Al", "N", "Al", "N", "Al", "N", "Al", "N", "Al", "N", "Al", "N", "Al", "N", "Al", "N", "Al", "N", "Al", "N", "Al", "N", "Al", "N", "Al", "N", "Al", "N", "Al", "N", "Al", "N", "Al", "N", "Al", "N", "Al", "N", "Al", "N", "Al", "N", "Al", "Al", "Al", "Al", "N", "N", "N", "N", "N", "N", "Al", "Al", "N", "Al", "Al", "N", "Al", "Al", "Al", "N", "N", "N", "Al", "N", "Al", "Al", "Al", "Al", "N", "N", "N", "N", "Sc", "Sc", "Sc", "Sc", "In", "In", "In", "In", "In", "In", "In", "Sc", "Sc", "Sc", "In", "In", "In", "In", "In", "In", "In", "In", "In", "Sc", "Sc", "Sc", "In", "In", "In"], "cartesian_positions_angstrom": [[-3.979, -8.891, -16.039], [-3.756, -2.338, -15.708], [-6.97, -2.445, -15.733], [-4.313, -5.866, -15.892], [-7.189, -8.735, -15.767], [-7.569, -5.556, -15.568], [-2.048, 0.225, -13.659], [-4.804, -4.186, -13.549], [-5.365, -0.849, -13.78], [-6.137, -6.933, -13.333], [-9.27, -7.413, -13.306], [-2.02, -2.65, -12.918], [-6.236, -6.825, -11.236], [-3.114, -6.867, -11.257], [-6.252, -1.865, -11.29], [-3.052, -1.913, -11.17], [-3.152, -4.97, -11.24], [-6.199, -4.942, -11.194], [-6.249, 0.034, -11.224], [-3.1, -0.038, -11.165], [-1.566, -4.336, -10.356], [-4.675, -2.467, -10.396], [-4.679, -7.442, -10.361], [-7.764, -9.354, -10.309], [-4.668, -4.363, -10.278], [-7.77, -7.457, -10.364], [-4.676, -9.33, -10.272], [-1.508, -2.43, -10.232], [-4.666, -1.89, -8.545], [-4.664, -6.859, -8.539], [-7.771, -6.856, -8.551], [-7.772, -4.964, -8.539], [-4.662, -4.963, -8.51], [-4.662, 0.005, -8.518], [-1.552, 0.031, -8.491], [-1.543, -1.868, -8.468], [-6.223, -4.373, -7.625], [-3.104, -4.372, -7.625], [-3.1, -9.337, -7.613], [-6.221, -9.342, -7.612], [-3.109, -7.441, -7.639], [-6.219, -7.443, -7.639], [-3.119, -2.472, -7.629], [-6.197, -2.473, -7.613], [-3.103, -4.96, -5.833], [-3.106, -6.857, -5.834], [-6.214, -4.962, -5.832], [-6.213, -6.858, -5.834], [-3.103, -9.931, -5.828], [-6.207, -1.883, -5.82], [-6.213, -9.933, -5.828], [-3.109, -1.885, -5.828], [-4.659, -7.446, -4.931], [-4.659, -9.345, -4.931], [-7.765, -7.446, -4.931], [-7.765, -9.345, -4.931], [-1.553, -2.472, -4.931], [-1.553, -4.371, -4.931], [-4.659, -2.472, -4.931], [-4.659, -4.371, -4.931], [-1.553, -4.959, -3.138], [-7.765, -6.858, -3.138], [-4.659, -4.959, -3.138], [-4.659, -6.858, -3.138], [-7.765, -9.932, -3.138], [-4.659, -1.885, -3.138], [-4.659, -9.932, -3.138], [-1.553, -1.885, -3.138], [-3.106, -7.446, -2.242], [-3.106, -9.345, -2.242], [-6.212, -7.446, -2.242], [-6.212, -9.345, -2.242], [-6.212, -2.472, -2.242], [-6.212, -4.371, -2.242], [-3.106, -2.472, -2.242], [-3.106, -4.371, -2.242], [-6.212, -4.959, -0.448], [-6.212, -6.858, -0.448], [-3.106, -4.959, -0.448], [-3.106, -6.858, -0.448], [-6.212, -9.932, -0.448], [-3.106, -1.885, -0.448], [-3.106, -9.932, -0.448], [-6.212, -1.885, -0.448], [-7.765, -7.446, 0.448], [-7.765, -9.345, 0.448], [-4.659, -7.446, 0.448], [-4.659, -9.345, 0.448], [-4.659, -2.472, 0.448], [-4.659, -4.371, 0.448], [-1.553, -2.472, 0.448], [-1.553, -4.371, 0.448], [-4.659, -4.959, 2.242], [-4.659, -6.858, 2.242], [-1.553, -4.959, 2.242], [-7.765, -6.858, 2.242], [-4.659, -9.932, 2.242], [-1.553, -1.885, 2.242], [-7.765, -9.932, 2.242], [-4.659, -1.885, 2.242], [-6.212, -7.446, 3.138], [-6.212, -9.345, 3.138], [-3.106, -7.446, 3.138], [-3.106, -9.345, 3.138], [-3.106, -2.472, 3.138], [-3.106, -4.371, 3.138], [-6.212, -2.472, 3.138], [-6.212, -4.371, 3.138], [-3.106, -4.959, 4.931], [-3.106, -6.858, 4.931], [-6.212, -4.959, 4.931], [-6.212, -6.858, 4.931], [-3.106, -9.932, 4.931], [-6.212, -1.885, 4.931], [-6.212, -9.932, 4.931], [-3.106, -1.885, 4.931], [-4.658, -7.449, 5.825], [-4.661, -9.348, 5.841], [-7.766, -7.449, 5.825], [-7.763, -9.348, 5.841], [-1.549, -2.469, 5.832], [-1.553, -4.368, 5.827], [-4.663, -2.469, 5.831], [-4.658, -4.368, 5.826], [-7.762, -4.96, 7.608], [-4.661, -4.96, 7.608], [-4.648, 0.011, 7.638], [-1.566, 0.012, 7.638], [-7.765, -6.86, 7.618], [-4.66, -6.861, 7.618], [-4.665, -1.882, 7.632], [-1.548, -1.882, 7.633], [-6.211, -4.332, 8.493], [-3.106, -4.384, 8.506], [-3.106, -7.442, 8.52], [-3.107, -2.481, 8.511], [-3.107, -9.341, 8.522], [-6.213, -7.471, 8.508], [-6.212, -2.438, 8.56], [-6.214, -9.366, 8.575], [-6.211, -4.961, 10.23], [-3.103, -4.987, 10.283], [-3.112, -9.854, 10.31], [-3.108, -1.943, 10.29], [-6.214, -6.836, 10.252], [-3.105, -6.88, 10.334], [-3.109, -0.041, 10.409], [-6.211, -1.856, 10.424], [-7.739, -7.423, 11.256], [-4.686, -7.422, 11.25], [-4.616, -2.571, 11.288], [-1.595, -2.57, 11.279], [-4.67, -4.482, 11.267], [-1.537, -4.474, 11.258], [-4.654, -9.338, 11.334], [-7.778, -9.34, 11.342], [-6.177, -0.555, 12.9], [-6.214, -5.405, 12.92], [-3.109, -5.129, 13.142], [-6.186, -8.846, 13.228], [-3.073, -1.927, 13.551], [-4.622, -6.988, 15.186], [-7.788, -6.977, 15.19], [-1.466, -3.827, 15.294], [-4.744, -3.793, 15.271], [-4.67, -0.214, 15.468], [-1.481, -0.172, 15.464], [-6.207, -2.092, 17.592], [-6.192, -8.599, 17.643], [-3.113, -5.46, 17.656], [-3.089, -2.1, 17.38], [-3.089, -8.662, 17.682], [-6.218, -5.418, 17.557], [-1.561, -3.693, 19.767], [-4.652, -0.409, 19.805], [-4.68, -7.063, 19.846], [-1.588, -0.469, 19.803], [-7.734, -7.058, 19.861], [-4.647, -3.645, 19.761], [-6.233, -2.0, 22.005], [-6.169, -8.814, 22.031], [-3.177, -5.389, 21.831], [-3.137, -2.142, 22.155], [-3.08, -8.684, 22.069], [-6.184, -5.248, 21.999]]}}], "notes_on_the_results": {"notes": ["the search could add or remove atoms at the chemical potentials given, as if from a reservoir, and the interface energy includes what that gained; had the two crystals been their only source, with pure elements left over, the same cells would give 2.29 J/m², or less if those elements reacted in turn"]}, "run_times": ["structure search with the learned potential PET-MAD (185 atoms): 944 s on 16 vCPUs (AMD EPYC).", "r²SCAN relaxation in our DFT code (185 atoms): 513 s on 16 vCPUs (Intel Xeon).", "r²SCAN single point in our DFT code (185 atoms): 1,603 s on 16 vCPUs (Intel Xeon)."]}